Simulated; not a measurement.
{"fragment": "Cl", "formula": "Cl", "covered_by": "F*, 12 in the cell, or 9.6 a nm²", "face": "tetragonal WSi₂(112)", "about": "Part of a network of reactions for the thermal atomic layer deposition of WSi2 on itself. The slab was cut from the crystal at rev-vdW-DF2's lattice (a = 3.226, c = 7.858 Å), and is 8.4 Å thick, with its lowest 57% of atoms held and Si outermost. In rev-vdW-DF2 it had the lowest surface energy of 19 endings of 9 low-index faces that aren't polar, each in its smallest cell, at chemical potentials midway between those of the film's equilibria with its two neighbouring solids. In rev-vdW-DF2's tests of this slab with Cl, CO and an adatom, a finer k-mesh than the energies' moved an energy of adsorption by up to 0.005 eV (0.3%), a wider cell (where the site was the same) by 0.04 eV (2.4%), and more held layers by 0.09 eV (5.5%), where the percentages are of those energies' mean size. Its outer atoms shift off their symmetric places, in patterns that lie within 0.02 eV a cell of one another. The film is taken to be this form of the crystal, though it may grow in another, or be amorphous.", "method": "Plane-wave PAW DFT in our DFT code. rev-vdW-DF2 made the structures and vibrations, from starts that learned potentials proposed, and r²SCAN+rVV10, optB88-vdW and RPBE are single points on those structures. optB88-vdW is close kin to rev-vdW-DF2, so their agreement shows little. RPBE has no dispersion, so it binds large fragments too weakly, to the slab and to each other. A star marks what is adsorbed. Energies are electronic, with no zero-point energy unless they say so. PET-MAD ran with D3 dispersion. The slab is W24Si60, with its lowest 48 atoms held, in a cell of 1.24 nm² by 25 Å, with a dipole correction. Its k-mesh is 2×2 shifted for structures and 3×3 for energies, which are extrapolated from a Gaussian smearing of 0.2 eV. Each energy had a search for lower electronic states. rev-vdW-DF2's also tested for a magnet, and the other methods have spin only where it found one. In a bond or a structure the slab's atoms are marked (s) and the layer's (l), and z is from the slab's highest atom under the layer alone. Atoms count as bonded within 1.22 times the sum of their covalent radii plus 0.1 Å, and hollows of different stacking aren't told apart. Wavenumbers are with the slab held still, so by the reduced mass the stretch of a bond to one of its atoms is too low, by up to about half where that atom is much the lighter. The layer is held still too, so the stretch of a heavy atom's bond to one of its light atoms can be several times too low. The layer's copies are spectators, and whatever the equation names is added to them. Every structure has that same count, which stay whole on the slab but are arranged anew, and its energy is taken against the layer alone, as its own search arranged it, which needn't be the lowest way. What is added can squeeze the spectators into the rest of a small cell, which can cost more than on a wide face at this coverage. Only a metal atom that is added, bare or in a complex, may bond to spectators, and not if one of its ligands is their like. Any other bond to one counts as another species, and so as another step. Whether such a layer would form, or last at a process's temperature, isn't tested here.", "the_layer_alone_in_rev-vdW-DF2": {"copies_by_their_bonds": {"F to 1 Si": 9, "F to 1 Si and 1 W": 3}, "it_rebuilds_the_face": "It moves atoms of the slab by up to about 1.4 Å."}, "known_errors": ["Against 9 binding energies of H, O and small molecules on Ru, Rh and Ir, derived from measurements, the mean absolute error was 0.33 eV (29% of the mean size) in rev-vdW-DF2, 0.49 (43%) in r²SCAN+rVV10, 0.33 (29%) in optB88-vdW and 0.29 (25%) in RPBE. In rev-vdW-DF2, all of them were too strong. RPBE's error is mostly that of NH₃ and two alkanes, which it binds too weakly or not at all. In rev-vdW-DF2, 7 differences between them of over 0.2 eV (0.61 on average) were 25% off, and 100% had the right sign. So rev-vdW-DF2 missed our pass mark (0.2 eV and 25%, with differences under 50% off and 85% right in sign). Trends between faces are barely tested. No measured case had a halogen, a precursor or a large ligand, or was on Mo or a compound.", "That check is of clean faces. Among spectators only two values were checked, water's binding among O on Ru and CO's barrier to burning among O on Rh (with 0.44 of a layer, against the measured 0.5), and the mean absolute error was 0.18 eV (20% of the mean size) in rev-vdW-DF2, 0.33 (37%) in r²SCAN+rVV10, 0.18 (21%) in optB88-vdW and 0.27 (30%) in RPBE. These are too few for a pass.", "A lower arrangement may exist. A fragment that is no step's reactant has seldom had such a start.", "Of 161 random states and tops on covered faces, a search twice as long from another seed found one lower by over 0.1 eV for 29 (18%), by 1.12 eV at most, and only a higher one for 25. It found one for 1 of the 2 that had none.", "In 14 random cases with no spin in the narrower cells, VASP's r²SCAN+rVV10 gave the saddles' heights over their two ends within 0.008 eV of this program's on average (1.0% of their mean size), and 0.04 eV at worst."], "search": "The learned potential PET-MAD relaxed 124 starts, and then 64 changes to the lowest. Some were set aside, as one of the slab's atoms left its site (6 starts). Another learned potential relaxed the lowest again. DFT relaxed 4 of the proposed structures.", "reaction": "Cl(g) → Cl*", "its_energy_eV": {"covered": {"rev-vdW-DF2": -3.36, "r²SCAN+rVV10": -3.33, "optB88-vdW": -3.42, "RPBE": -2.75, "range": "0.67 eV, 21% of their mean size (0.09 eV without RPBE)", "signs": "agree"}, "clean": {"rev-vdW-DF2": -3.82, "r²SCAN+rVV10": -3.93, "optB88-vdW": -3.8, "RPBE": -3.49}}, "rise_from_the_clean_face_eV": {"rev-vdW-DF2": 0.45, "r²SCAN+rVV10": 0.6, "optB88-vdW": 0.38, "RPBE": 0.74, "range": "0.36 eV, 66% of their mean size (0.22 eV without RPBE)", "signs": "agree"}, "in_rev-vdW-DF2": {"bonded": "Cl to 1 Si and 1 W", "bonded_on_the_clean_face": "Cl to 1 Si", "bonds_to_the_slab_Å": {"Cl1–Si(s)": [2.32], "Cl1–W(s)": [2.58]}, "bader_charge_e": -0.64, "work_function_eV": {"the_layer_alone": 6.41, "with_it": 6.53}, "wavenumbers_cm-1": "117 201 222", "to_the_nearest_spectators_Å": ["Cl1–F(l) 2.96", "Cl1–F(l) 2.97", "Cl1–F(l) 3.51"], "structure_Å": "Cl1 0.00 0.00 0.09; W(s) 0.87 0.89 -2.18; Si(s) -1.60 -1.68 0.12; F(l) -2.57 -0.97 1.18; F(l) -0.79 -2.68 1.10; F(l) 2.41 2.46 0.74"}, "notes_on_the_results": {"doubts": ["Cl*, with the layer, moves an atom of the slab by about 1.76 Å, so it doesn't simply lie on the face as that was cut."]}, "run_times": ["a search for a fragment's layers with the learned potential PET-MAD (113 atoms): 4,293 s on 16 vCPUs (AMD EPYC).", "anneals by molecular dynamics, and relaxations with a learned potential, and not DFT (96 atoms): 97 s on one shared H100.", "relaxations with a learned potential, and not DFT, 2 runs (96 to 97 atoms): 2 to 3 s each on one shared H100.", "rev-vdW-DF2 relaxation of a slab in our DFT code, 9 runs (96 to 97 atoms): 52 to 323 s each on 16 vCPUs (AMD EPYC, Intel Xeon).", "rev-vdW-DF2 single point on a slab in our DFT code, with a search for lower electronic states, 3 runs (96 to 97 atoms): 30 to 286 s each on 16 vCPUs (AMD EPYC, Intel Xeon).", "a search for a fragment's poses with the learned potential PET-MAD (85 atoms): 104 s on 16 vCPUs (AMD EPYC).", "a search for a fragment's poses among spectators with the learned potential PET-MAD (97 atoms): 802 s on 16 vCPUs (Intel Xeon).", "r²SCAN+rVV10 single point on a slab in our DFT code, with a search for lower electronic states, 2 runs (96 to 97 atoms): 146 to 355 s each on 16 vCPUs (AMD EPYC, Intel Xeon).", "optB88-vdW single point on a slab in our DFT code, with a search for lower electronic states, 2 runs (96 to 97 atoms): 47 to 77 s each on 16 vCPUs (AMD EPYC, Intel Xeon).", "RPBE single point on a slab in our DFT code, with a search for lower electronic states, 2 runs (96 to 97 atoms): 37 to 58 s each on 16 vCPUs (AMD EPYC, Intel Xeon).", "rev-vdW-DF2 force constants of an adsorbate by finite differences in our DFT code (97 atoms): 160 s on 16 vCPUs (Intel Xeon)."]}